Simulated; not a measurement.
{"formula": "HfTi4Ru", "space_group": "C2/m", "property": "Bader charges", "method": {"name": "r²SCAN, with Bader's analysis of the density", "program": "our DFT code", "known_error": "In our tests on over 100 crystals, our DFT code's and VASP's mean charges of an element differed by 0.01 e in the median, and by about 0.3 e at most, in perchlorates, where our DFT code's match a calculation with all the electrons."}, "notes": ["Sites are numbered by element in the order of the structure's list, and are given only where an element's atoms differ by 0.05 e or more.", "A Bader charge is not an oxidation state: in a salt it's usually smaller, and in an alloy it also counts how the atoms share the space.", "Our own script averages the atoms' charges, and gives any maximum of the density on a bond between two like atoms of a non-metal or metalloid to those atoms.", "Electrons between the atoms, as in an electride, count as an atom's unless the density has a maximum there.", "The values leave out spin–orbit coupling."], "values": {"mean_charges_e": {"Hf": 0.56, "Ti": 0.54, "Ru": -2.73}, "charges_of_unlike_sites_e": {"Ti1": 0.23, "Ti2": 0.86}, "mean_basin_volumes_Å3": {"Hf": 18.4, "Ti": 14.1, "Ru": 27.5}}, "structure": {"cell": {"a": 9.741, "b": 4.518, "c": 5.548, "beta": 123.1}, "sites": [["Hf", "2a", 0, 0, 0], ["Ti", "4i", 0.2937, 0, 0.6478], ["Ti", "4i", 0.3475, 0, 0.1891], ["Ru", "2c", 0, 0, 0.5]], "relaxed_in": "r²SCAN", "starting_structure": "a calculated one from the Alexandria database"}, "ground_state": {"method": "r²SCAN", "program": "our DFT code", "energy_above_hull_meV_per_atom": 17, "magnetic_order": "none"}, "run_times": {"this_property": ["Our DFT code, r²SCAN single point with Bader charges (6 atoms, 864 k-points): 45 s on 4 vCPUs (AMD EPYC)."]}}